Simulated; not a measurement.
{"material": "amorphous Si₀.₈Al₀.₂O₁.₉ on monolayer WSe₂", "family": "amorphous insulators on monolayer channels", "design": {"channel": "WSe2", "host": "Si", "guest": "Al", "share": 0.2, "nitrogen": 0}, "what": "one cell of amorphous Si₀.₈Al₀.₂O₁.₉", "formula": "Al8O76Si32", "method": "Quenched from the melt with the learned potential PET-MAD, which also gave the vibrations, and relaxed with its cell in r²SCAN (our DFT code). The gap with vibrations is from one snapshot, so its difference from the gap at rest is noisy. A gap is at Γ. It passes over one filled level for every 20 anions, and up to as many empty ones that are spread over fewer than ten atoms. The optical permittivity is from r²SCAN in VASP.", "check_against_measurements": {"summary": "This method failed its check, against 20 barriers for holes by photoemission on MoS₂ and WS₂ of one or more layers. A change of insulator was 1.31 eV off (root mean square), where 0.5 was allowed and predicting no change gives 1.28. The values were 1.0 eV off, and the worst, one each of TiO₂ and ZnO, 2.5 eV. Three changes of channel on silica were 0.95 eV off, against 0.57. Six conduction edges by internal photoemission were from 0.4 eV too low to 1.4 eV too high. These figures are from before hydrogen was tethered to the anions in the melt. The channel's gap, which the barrier for electrons subtracts, is unchecked, as are the density, the permittivity and the bonds.", "properties": {}}, "caveats": ["By our own rule, a cell is partly crystallised if its cations' strongest Bragg peak is over half a perfect crystal's. Glassy ones have 0.15 to 0.4 of it, and some lie between.", "The hybrid's gaps of these glasses can miss those of real films by about 2 eV either way. Silica's is 9.9 eV against a measured 8.9 (Afanas'ev and Stesmans, 2000)."], "quench_ps": 13.8, "partly_crystallised": false, "density_g_cm3": 2.165, "optical_permittivity_zz": 2.111, "gap_ev": {"r2scan": 5.516, "hse06": 6.62, "dielectric_dependent_pbe0": 9.702, "dielectric_dependent_pbe0_with_vibrations": 9.284}, "cations": {"Al": {"anions_around": 3.875, "median_bond_angstrom": 1.728}, "Si": {"anions_around": 4.0, "median_bond_angstrom": 1.617}}, "largest_force_left_ev_angstrom": 0.042, "structure_from_learned_potential": {"lattice_angstrom": [[12.109, 0.0, 0.0], [0.0, 12.109, 0.0], [0.0, 0.0, 12.109]], "sites_fractional": [["O", 0.7412, 0.9471, 0.011], ["O", 0.3558, 0.1356, 0.7414], ["O", 0.4988, 0.0636, 0.31], ["O", 0.0194, 0.7446, 0.4572], ["O", 0.6359, 0.6616, 0.2543], ["O", 0.6447, 0.3646, 0.5514], ["O", 0.9564, 0.621, 0.7896], ["Si", 0.0342, 0.526, 0.741], ["O", 0.4619, 0.3647, 0.3059], ["O", 0.6036, 0.8661, 0.537], ["O", 0.5416, 0.4822, 0.7006], ["O", 0.4513, 0.124, 0.5356], ["O", 0.3601, 0.5941, 0.6604], ["O", 0.5549, 0.8866, 0.1996], ["Si", 0.4616, 0.7146, 0.9452], ["O", 0.356, 0.6623, 0.0106], ["Si", 0.1391, 0.6902, 0.4656], ["Si", 0.8578, 0.6539, 0.8766], ["O", 0.0273, 0.1592, 0.1025], ["O", 0.8572, 0.787, 0.9019], ["O", 0.2263, 0.9272, 0.0271], ["Si", 0.3823, 0.4146, 0.402], ["Si", 0.5143, 0.1778, 0.0313], ["Si", 0.8777, 0.6414, 0.1199], ["Si", 0.7347, 0.8728, 0.5792], ["O", 0.1271, 0.557, 0.4694], ["Si", 0.4714, 0.9878, 0.2037], ["O", 0.1465, 0.1514, 0.4559], ["O", 0.7489, 0.9991, 0.6167], ["Al", 0.9875, 0.8416, 0.18], ["Si", 0.0987, 0.3035, 0.8115], ["Si", 0.3435, 0.8514, 0.7838], ["O", 0.8262, 0.8525, 0.4842], ["O", 0.0542, 0.2628, 0.6935], ["O", 0.8128, 0.7604, 0.1126], ["O", 0.1776, 0.0541, 0.2066], ["Al", 0.544, 0.117, 0.4293], ["O", 0.1512, 0.5763, 0.7065], ["O", 0.8923, 0.5963, 0.9953], ["O", 0.4395, 0.2184, 0.9252], ["Si", 0.7251, 0.257, 0.5458], ["O", 0.9429, 0.1459, 0.5254], ["Al", 0.5558, 0.7469, 0.1749], ["O", 0.0598, 0.4309, 0.8286], ["O", 0.9179, 0.5087, 0.4226], ["Al", 0.3672, 0.6794, 0.3631], ["O", 0.0342, 0.2405, 0.9084], ["O", 0.9945, 0.0983, 0.3139], ["O", 0.7569, 0.5638, 0.5876], ["Si", 0.3244, 0.1975, 0.8572], ["Si", 0.9965, 0.1333, 0.9752], ["Si", 0.0796, 0.144, 0.221], ["Al", 0.9705, 0.2746, 0.5793], ["O", 0.9301, 0.8698, 0.3024], ["O", 0.3476, 0.9287, 0.212], ["O", 0.8383, 0.3305, 0.5275], ["O", 0.5003, 0.2759, 0.6853], ["Si", 0.4794, 0.5964, 0.7184], ["O", 0.1396, 0.8398, 0.1941], ["O", 0.2347, 0.2944, 0.827], ["Si", 0.0261, 0.0846, 0.4453], ["Si", 0.529, 0.3827, 0.6138], ["O", 0.2537, 0.947, 0.8122], ["O", 0.513, 0.2824, 0.1138], ["O", 0.0005, 0.6865, 0.1748], ["O", 0.4141, 0.8559, 0.6665], ["Si", 0.4967, 0.795, 0.5751], ["Al", 0.717, 0.6517, 0.6857], ["O", 0.2575, 0.1183, 0.9403], ["O", 0.2128, 0.7122, 0.3527], ["O", 0.8163, 0.555, 0.1964], ["O", 0.5541, 0.6882, 0.6484], ["O", 0.753, 0.7884, 0.6765], ["Si", 0.4645, 0.1485, 0.6656], ["O", 0.2732, 0.3362, 0.4121], ["Al", 0.1444, 0.6928, 0.218], ["O", 0.9903, 0.4704, 0.6242], ["Si", 0.2458, 0.6606, 0.6787], ["O", 0.619, 0.4587, 0.174], ["O", 0.3544, 0.5402, 0.3799], ["Si", 0.697, 0.0802, 0.7068], ["O", 0.9504, 0.9085, 0.0622], ["O", 0.7438, 0.6156, 0.8225], ["O", 0.6717, 0.1735, 0.4566], ["O", 0.8639, 0.1242, 0.9787], ["O", 0.4091, 0.4805, 0.1284], ["Si", 0.9475, 0.8567, 0.4311], ["O", 0.5584, 0.725, 0.0325], ["O", 0.6409, 0.1465, 0.9944], ["Si", 0.1966, 0.0023, 0.9207], ["O", 0.2639, 0.744, 0.7786], ["Si", 0.2271, 0.941, 0.1592], ["O", 0.4134, 0.6877, 0.22], ["O", 0.7365, 0.2024, 0.6673], ["O", 0.743, 0.0515, 0.8254], ["O", 0.2233, 0.594, 0.1602], ["O", 0.0654, 0.0304, 0.918], ["Si", 0.8372, 0.8544, 0.0154], ["Si", 0.6922, 0.5416, 0.2522], ["Si", 0.0221, 0.48, 0.4924], ["Si", 0.1593, 0.2733, 0.4007], ["O", 0.4315, 0.7533, 0.4675], ["Al", 0.7867, 0.4786, 0.4814], ["O", 0.0289, 0.9549, 0.4754], ["O", 0.4378, 0.405, 0.5221], ["O", 0.7008, 0.4829, 0.3688], ["O", 0.4284, 0.8318, 0.8857], ["O", 0.063, 0.3473, 0.4718], ["O", 0.5636, 0.0714, 0.7122], ["Si", 0.3515, 0.6006, 0.1285], ["Si", 0.502, 0.3968, 0.1804], ["O", 0.4668, 0.0691, 0.095], ["O", 0.128, 0.2602, 0.2709], ["Si", 0.7443, 0.0701, 0.9564], ["O", 0.2129, 0.7293, 0.5681], ["O", 0.4849, 0.6279, 0.8454]]}, "structure_after_r2scan": {"lattice_angstrom": [[11.885, 0.163, -0.037], [0.163, 12.427, -0.101], [-0.037, -0.101, 12.106]], "sites_fractional": [["O", 0.74, 0.9479, 0.0043], ["O", 0.3517, 0.1414, 0.7411], ["O", 0.4996, 0.0607, 0.3131], ["O", 0.0175, 0.7504, 0.4506], ["O", 0.6331, 0.6616, 0.2585], ["O", 0.6415, 0.3607, 0.5528], ["O", 0.9595, 0.621, 0.7911], ["Si", 0.0381, 0.5243, 0.7446], ["O", 0.4698, 0.3659, 0.3071], ["O", 0.6013, 0.8576, 0.5389], ["O", 0.5413, 0.4807, 0.7021], ["O", 0.4485, 0.1379, 0.5331], ["O", 0.364, 0.6017, 0.6604], ["O", 0.5579, 0.8863, 0.1985], ["Si", 0.4625, 0.7117, 0.9481], ["O", 0.3574, 0.6584, 0.0115], ["Si", 0.1354, 0.688, 0.4655], ["Si", 0.8582, 0.6559, 0.8766], ["O", 0.0258, 0.1607, 0.1007], ["O", 0.8572, 0.7859, 0.8999], ["O", 0.2239, 0.9297, 0.0249], ["Si", 0.3832, 0.4133, 0.4008], ["Si", 0.5137, 0.1782, 0.0359], ["Si", 0.8761, 0.6479, 0.1208], ["Si", 0.7353, 0.8705, 0.5751], ["O", 0.1248, 0.5582, 0.468], ["Si", 0.4742, 0.9887, 0.204], ["O", 0.1494, 0.1519, 0.4524], ["O", 0.744, 0.9944, 0.6134], ["Al", 0.9905, 0.8425, 0.1762], ["Si", 0.0936, 0.3048, 0.8157], ["Si", 0.341, 0.8464, 0.7865], ["O", 0.824, 0.8588, 0.475], ["O", 0.0551, 0.2661, 0.6947], ["O", 0.8096, 0.7654, 0.1103], ["O", 0.168, 0.0457, 0.2089], ["Al", 0.5432, 0.1235, 0.4278], ["O", 0.1598, 0.5691, 0.7171], ["O", 0.891, 0.6014, 0.9961], ["O", 0.4354, 0.2174, 0.9314], ["Si", 0.7262, 0.2561, 0.5444], ["O", 0.9457, 0.1485, 0.5282], ["Al", 0.5551, 0.7486, 0.1784], ["O", 0.0544, 0.4304, 0.8323], ["O", 0.9178, 0.5016, 0.4237], ["Al", 0.3689, 0.6715, 0.3645], ["O", 0.0255, 0.2419, 0.9075], ["O", 0.9877, 0.1051, 0.3147], ["O", 0.7585, 0.5579, 0.5912], ["Si", 0.3209, 0.1966, 0.8609], ["Si", 0.9937, 0.1364, 0.9732], ["Si", 0.0746, 0.1423, 0.2208], ["Al", 0.974, 0.2752, 0.578], ["O", 0.933, 0.8789, 0.2967], ["O", 0.3498, 0.9318, 0.2087], ["O", 0.8387, 0.3299, 0.5284], ["O", 0.495, 0.281, 0.6898], ["Si", 0.4848, 0.5965, 0.7202], ["O", 0.1456, 0.8355, 0.1905], ["O", 0.2304, 0.2944, 0.8371], ["Si", 0.0269, 0.0871, 0.4436], ["Si", 0.525, 0.3822, 0.6168], ["O", 0.2545, 0.9467, 0.8108], ["O", 0.5188, 0.2837, 0.1156], ["O", 0.0004, 0.6917, 0.1755], ["O", 0.413, 0.8466, 0.67], ["Si", 0.4971, 0.7868, 0.5779], ["Al", 0.7222, 0.6548, 0.6816], ["O", 0.2565, 0.1154, 0.9392], ["O", 0.2132, 0.7081, 0.3553], ["O", 0.8181, 0.5638, 0.1979], ["O", 0.5608, 0.6845, 0.6514], ["O", 0.7648, 0.7847, 0.6663], ["Si", 0.4605, 0.1575, 0.6647], ["O", 0.2755, 0.3342, 0.4032], ["Al", 0.1468, 0.6935, 0.2184], ["O", 0.9969, 0.4723, 0.6254], ["Si", 0.2433, 0.6596, 0.684], ["O", 0.6251, 0.4594, 0.1751], ["O", 0.3548, 0.5362, 0.3779], ["Si", 0.697, 0.0804, 0.7019], ["O", 0.9524, 0.9043, 0.0574], ["O", 0.7427, 0.6226, 0.82], ["O", 0.6733, 0.1767, 0.452], ["O", 0.8603, 0.123, 0.9784], ["O", 0.4131, 0.4804, 0.13], ["Si", 0.9483, 0.864, 0.4252], ["O", 0.5603, 0.723, 0.0367], ["O", 0.6387, 0.1437, 0.9921], ["Si", 0.1959, 0.0032, 0.9189], ["O", 0.2577, 0.7452, 0.7823], ["Si", 0.226, 0.9388, 0.1575], ["O", 0.4123, 0.686, 0.2214], ["O", 0.7386, 0.1974, 0.6624], ["O", 0.744, 0.0508, 0.8204], ["O", 0.2233, 0.5926, 0.1598], ["O", 0.0624, 0.0343, 0.9142], ["Si", 0.8363, 0.8544, 0.0126], ["Si", 0.6936, 0.5445, 0.2544], ["Si", 0.0256, 0.4777, 0.4936], ["Si", 0.1618, 0.2702, 0.3976], ["O", 0.4312, 0.7427, 0.4712], ["Al", 0.7863, 0.4748, 0.4835], ["O", 0.0295, 0.9598, 0.4709], ["O", 0.4313, 0.4047, 0.5249], ["O", 0.7002, 0.4871, 0.3703], ["O", 0.426, 0.8259, 0.89], ["O", 0.0676, 0.3462, 0.4733], ["O", 0.5612, 0.0786, 0.7082], ["Si", 0.3535, 0.5986, 0.1288], ["Si", 0.5083, 0.3973, 0.1816], ["O", 0.4689, 0.0735, 0.1006], ["O", 0.1273, 0.2543, 0.2688], ["Si", 0.7428, 0.0676, 0.9518], ["O", 0.2019, 0.7237, 0.5747], ["O", 0.4895, 0.6278, 0.8472]]}, "run_times": ["r²SCAN and HSE06 on the channel in our DFT code, 2 runs (3 to 12 atoms): 24 to 45 s each on 16 vCPUs (AMD EPYC, Intel Xeon).", "melt, quench and vibrations of the glass with PET-MAD, 6 runs (116 atoms): 2,184 to 2,346 s each on 4 vCPUs (AMD EPYC).", "r²SCAN relaxation of the glass in our DFT code, 6 runs (116 atoms): 107 to 225 s each on 16 vCPUs (AMD EPYC, Intel Xeon).", "levels of the glass in our DFT code, once with HSE06 and twice with dielectric-dependent PBE0, 6 runs (116 atoms): 189 to 423 s each on 16 vCPUs (AMD EPYC).", "melt and quench of the film with PET-MAD, 16 runs (157 atoms): 2,177 to 3,056 s each on 4 vCPUs (AMD EPYC).", "relaxation of the sheet on the film with PET-MAD and D3, 16 runs (193 atoms): 423 to 910 s each on 4 vCPUs (AMD EPYC).", "r²SCAN+rVV10 relaxation of the stack in our DFT code, 16 runs (193 atoms): 66 to 148 s each on 16 vCPUs (AMD EPYC, Intel Xeon)."]}